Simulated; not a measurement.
{"formula": "CuAlTe2", "space_group": "Pm", "property": "Seebeck coefficient against doping and temperature", "of": {"carriers": "electrons"}, "method": {"name": "Boltzmann equation at a constant relaxation time, on r²SCAN's bands with spin–orbit coupling and without rVV10", "program": "The DFT code and BoltzTraP2 26.3.1", "known_error": "In our tests on 18 doped crystals with gaps under 1 eV in r²SCAN, it missed 76 measured coefficients by 24 μV/K in the median, and nine in ten by under 100."}, "notes": ["BoltzTraP2 interpolated the bands from 624 k-points that symmetry leaves distinct, and misses further points near the edges by about 1 meV.", "Each mass is that of one parabolic band with as many electrons and the same conductivity or Seebeck coefficient. Those are of the electrons alone, and count the undoped crystal's own among them.", "The values without an axis are for grains of all orientations side by side. In so low a symmetry the axes are the conductivity's principal ones, which are found anew at each doping and temperature.", "While one sign of carrier conducts, the coefficient depends on how the relaxation time changes with energy, and not on its length. The second set of values has scattering in proportion to the density of states, which in doped crystals missed measurements by more, nearly always falling short, and sometimes had the wrong sign.", "Doping only moves the Fermi level in the static crystal's bands, which is crude at 10²¹ per cm³. Phonon drag and polarons are left out, and whether the crystal can be so doped or so heated isn't calculated.", "The remaining notes are on the crystal's structure and ground state.", "r²SCAN+rVV10 puts Cu's and Ag's filled d levels too high, so such a compound's gap is typically 0.6 to 1.1 eV too narrow, and can close.", "With spin–orbit coupling a gap in r²SCAN+rVV10 is usually too narrow, so it needn't be nearer the real one than the gap without."], "caution": "Some of these results are doubtful; see the notes after them.", "structure": {"cell": {"a": 4.091, "b": 4.085, "c": 6.309, "beta": 90.81}, "sites": [["Cu", "1a", 0, 0, 0], ["Al", "1b", 0.4561, 0.5, 0.9987], ["Te", "1a", 0.4845, 0, 0.7301], ["Te", "1b", 0.9565, 0.5, 0.2677]], "relaxed_in": "r²SCAN+rVV10", "starting_structure": "a calculated one from the Alexandria database"}, "values": {"net_doping_per_cm3": [1e+18, 1e+19, 1e+20, 1e+21], "seebeck_coefficient_microvolt_per_K": {"300 K": [-466, -273, -110, -37], "600 K": [-568, -372, -189, -74], "900 K": [-593, -437, -248, -109]}, "seebeck_coefficient_with_scattering_by_density_of_states_microvolt_per_K": {"300 K": [-397, -210, -70, -15], "600 K": [-499, -304, -129, -29], "900 K": [-510, -360, -175, -46]}, "seebeck_coefficient_by_axis_microvolt_per_K": {"best conducting": {"300 K": [-450, -259, -106, -36], "600 K": [-560, -364, -185, -73], "900 K": [-606, -433, -246, -108]}, "second": {"300 K": [-486, -291, -118, -37], "600 K": [-583, -386, -199, -75], "900 K": [-580, -447, -257, -111]}, "third": {"300 K": [-472, -278, -107, -38], "600 K": [-565, -367, -182, -74], "900 K": [-589, -428, -239, -108]}}, "conductivity_over_relaxation_time_1e18_per_ohm_m_s": {"300 K": [0.058, 0.58, 5.9, 54], "600 K": [0.058, 0.58, 5.8, 53], "900 K": [0.06, 0.57, 5.6, 53]}, "conductivity_over_relaxation_time_by_axis_1e18_per_ohm_m_s": {"best conducting": {"300 K": [0.084, 0.82, 7.6, 67], "600 K": [0.076, 0.76, 7.3, 66], "900 K": [0.075, 0.72, 7.1, 65]}, "second": {"300 K": [0.051, 0.52, 6.0, 62], "600 K": [0.058, 0.58, 6.1, 62], "900 K": [0.065, 0.6, 6.1, 61]}, "third": {"300 K": [0.04, 0.4, 4.1, 32], "600 K": [0.04, 0.4, 3.9, 32], "900 K": [0.04, 0.38, 3.7, 32]}}, "undoped_seebeck_coefficient_microvolt_per_K": {"600 K": -92, "900 K": -112}, "undoped_seebeck_coefficient_with_scattering_by_density_of_states_microvolt_per_K": {"600 K": 111, "900 K": -26}, "undoped_seebeck_coefficient_by_axis_microvolt_per_K": {"best conducting": {"600 K": 209, "900 K": 68}, "second": {"600 K": -466, "900 K": -318}, "third": {"600 K": -182, "900 K": -167}}, "undoped_conductivity_over_relaxation_time_1e18_per_ohm_m_s": {"600 K": 0.00043, "900 K": 0.019}, "undoped_conductivity_over_relaxation_time_by_axis_1e18_per_ohm_m_s": {"best conducting": {"600 K": 0.00059, "900 K": 0.026}, "second": {"600 K": 0.00041, "900 K": 0.019}, "third": {"600 K": 0.00027, "900 K": 0.012}}, "undoped_carriers_of_each_sign_per_cm3": {"600 K": 3900000000000000.0, "900 K": 1.9e+17}, "fermi_level_above_the_conduction_band_bottom_eV": {"300 K": [-0.07, 0.0, 0.1, 0.36], "600 K": [-0.2, -0.08, 0.07, 0.35], "900 K": [-0.35, -0.18, 0.02, 0.33]}, "conductivity_mass_in_electron_masses": {"300 K": [0.49, 0.48, 0.48, 0.52], "600 K": [0.49, 0.49, 0.49, 0.53], "900 K": [0.5, 0.5, 0.5, 0.54]}, "seebeck_mass_in_electron_masses": {"300 K": [0.81, 0.82, 0.87, 1.2], "600 K": [0.9, 0.9, 0.94, 1.3], "900 K": [1.0, 1.0, 1.0, 1.3]}, "highest_power_factor_over_relaxation_time_1e10_W_per_m_K2_s": {"300 K": 7.4, "600 K": 29, "900 K": 63}, "doping_at_that_power_factor_per_cm3": {"300 K": 8e+20, "600 K": 1e+21, "900 K": 1e+21}, "seebeck_coefficient_at_that_power_factor_microvolt_per_K": {"300 K": -42, "600 K": -74, "900 K": -109}, "with_a_coefficient_of_at_least_100_microvolt_per_K": {"highest_power_factor_over_relaxation_time_1e10_W_per_m_K2_s": {"300 K": 7.1, "600 K": 26}, "doping_at_that_power_factor_per_cm3": {"300 K": 1e+20, "600 K": 5e+20}, "seebeck_coefficient_at_that_power_factor_microvolt_per_K": {"300 K": -112, "600 K": -102}}, "gap_of_these_bands_eV": 0.95}, "ground_state": {"method": "r²SCAN+rVV10", "program": "dft", "energy_above_hull_meV_per_atom": 55, "magnetic_order": "none"}, "notes_on_the_results": {"notes": ["The undoped crystal's own electrons and holes change the coefficient by 10 μV/K or more up to 10¹⁸ per cm³ at 900 K, and the second set's often at heavier doping and lower temperature too. Those values hang on the gap, and on giving electrons and holes the same relaxation time. r²SCAN usually makes a gap too narrow. HSE06 gives these bands a gap of 1.30 eV.", "The bands have a gap of 0.95 eV, against a gap of 1.11 eV without spin–orbit coupling.", "Within 0.3 eV of their bottom, the conduction bands have minima at the zone-boundary point k = (0.5, 0.5, 0) (one valley), at Γ (one valley, 0.03 eV higher) and at the zone-boundary point k = (0.5, 0, −0.5) (one valley, 0.26 eV higher). Here k is in the reciprocal axes of the conventional cell. Valleys with a barrier of under 15 meV between them count as one.", "The undoped values hang on the gap, and the coefficient above all on the assumption that electrons and holes have the same relaxation time. At 600 K the two sets disagree even in its sign, so the bands alone don't settle it. At 600 K they hold only for a perfect crystal, since a real one's defects can outnumber so few carriers. At 300 K the gap is too wide for the sums to give them.", "The highest power factor is sought among the dopings of 10¹⁷ to 10²¹ per cm³ that give the coefficient the carriers' own sign, and leave the Fermi level within 0.5 eV of the gap. At 600 and 900 K it is still rising at one of those limits. At 300 and 600 K its coefficient is under 100 μV/K in size, so the carriers' own conduction of heat would leave a poor thermoelectric.", "The remaining notes are on the crystal's structure and ground state.", "The crystal lies 55 meV per atom above another structure of this formula, a measured one (COD 1542203) in space group I-42d."]}, "run_times": {"this_property": ["r²SCAN single point, 2 runs (4 atoms): 8 s (90 k-points) and 15 s (360 k-points) on 4 vCPUs (AMD EPYC).", "r²SCAN single point with band energies, 2 runs (4 atoms, 90 k-points): 9 s (bands at 36 k-points) and 11 s (bands at 180 k-points) on 4 vCPUs (AMD EPYC).", "r²SCAN+SOC single point with band energies, 3 runs (4 atoms, 90 k-points): from 10 s (bands at 294 k-points) to 15 s (bands at 112 k-points) on 16 vCPUs, summing to 37 s.", "BoltzTraP2, band interpolation and Boltzmann transport (4 atoms, 12 bands, 624 irreducible k-points): 13 s on 4 vCPUs (AMD EPYC).", "BoltzTraP2, band interpolation and search for valleys (4 atoms, 12 bands, 624 irreducible k-points): 9 s on 4 vCPUs (AMD EPYC).", "Together these used 14 vCPU-minutes."]}}